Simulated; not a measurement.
{"fragment": "Si3H8", "formula": "Si3H8", "face": "NiSi(010)", "about": "Part of a network of reactions for the thermal atomic layer deposition of NiSi on itself. The slab was cut from the crystal at rev-vdW-DF2's lattice (a = 5.156, b = 3.364, c = 5.600 Å), and is 6.7 Å thick, with its lowest 40% of atoms held and Ni and Si outermost. In rev-vdW-DF2 its surface energy is 16% above that of the lowest face that was tried, (111), at chemical potentials midway between those of the film's equilibria with its two neighbouring solids. In rev-vdW-DF2's tests of this slab with Cl, CO and an adatom, a finer k-mesh than the energies' moved an energy of adsorption by up to 0.01 eV (0.9%), a wider cell (where the site was the same) by 0.05 eV (3.9%), and more held layers by 0.03 eV (2.3%), where the percentages are of those energies' mean size. Large adsorbates in the wide cell also shift the top atoms sideways, by up to 0.5 Å, which those tests don't cover. ", "method": "Plane-wave PAW DFT. rev-vdW-DF2 made the structures and vibrations, from starts that learned potentials proposed, and r²SCAN+rVV10, optB88-vdW and RPBE are single points on those structures. optB88-vdW is close kin to rev-vdW-DF2, so their agreement shows little, and RPBE has no dispersion, so it binds large fragments too weakly. A star marks what is adsorbed. Each fragment is alone in its cell on a clean face, where a film that grows is crowded and rough. Energies are electronic, with no zero-point energy unless they say so. The slab is Ni40Si40, with its lowest 32 atoms held, in a cell of 1.16 nm² by 25 Å, with a dipole correction. Its k-mesh is 2×2 shifted for structures and 3×3 shifted for energies, which are extrapolated from a Gaussian smearing of 0.2 eV. Each energy had a search for lower electronic states. rev-vdW-DF2's also tested for a magnet, and the other methods have spin only where it found one. Free molecules and solids were relaxed in rev-vdW-DF2 too, in cells and meshes of their own, and each method has one cutoff for them and the slab. Atoms count as bonded within 1.22 times the sum of their covalent radii plus 0.1 Å, and hollows of different stacking aren't told apart. Wavenumbers are with the slab held still, so by the reduced mass the stretch of a bond to one of its atoms is too low, by up to about half where that atom is much the lighter.", "search": "The learned potential PET-MAD relaxed 112 starts, which were made by bringing the free molecule down onto the face, and as that could put its centre on the slab, 48 more that were docked. It then tried 64 changes to the lowest. Another learned potential relaxed 144 more starts. DFT relaxed 5 of the proposed structures.", "known_errors": ["Against 9 binding energies of H, O and small molecules on Ru, Rh and Ir, derived from measurements, the mean absolute error was 0.33 eV (29% of the mean size) in rev-vdW-DF2, 0.49 (43%) in r²SCAN+rVV10, 0.33 (29%) in optB88-vdW and 0.29 (25%) in RPBE. In rev-vdW-DF2, all of them were too strong. RPBE's error is mostly that of NH₃ and two alkanes, which it binds too weakly or not at all. In rev-vdW-DF2, 7 differences between them of over 0.2 eV (0.61 on average) were 25% off, and 100% had the right sign. So rev-vdW-DF2 missed our pass mark (0.2 eV and 25%, with differences under 50% off and 85% right in sign). Trends between faces are barely tested. No measured case had a halogen, a precursor or a large ligand, or was on Mo or a compound.", "A random 75 early fragments were searched again, about three times as hard and from another seed. In rev-vdW-DF2 that found a state over 0.1 eV lower (3% of a mean formation energy) in 6 of them, by at most 0.8 eV. The larger ones among them had had about 50 to 65 starts on PET-MAD, where later ones have 112."], "first_starts_that_became_something_else_on_PET-MAD": {"SiH3SiHSiH2* + 2 H*": 3, "SiH3SiH2SiH2* + H*": 3, "SiH3SiHSiH3* + H*": 2}, "in_rev-vdW-DF2": {"bonded": "Si to 2 Ni (×2); H to 1 Ni (×2)", "bonds_to_the_slab_Å": {"Si1–Ni(s)": [2.3, 2.37], "H2–Ni(s)": [1.62], "Si5–Ni(s)": [2.34, 2.34], "H6–Ni(s)": [1.65]}, "own_bonds_Å": {"Si1–H2": 1.64, "Si1–H3": 1.5, "Si1–H4": 1.5, "Si1–Si5": 2.79, "Si5–H6": 1.66, "Si5–H7": 1.51, "Si5–Si8": 2.36, "Si8–H9": 1.5, "Si8–H10": 1.5, "Si8–H11": 1.49}, "bader_charge_e": 0.11, "bader_charges_e": {"Si1": 1.89, "Si5": 1.12, "Si8": 1.98}, "work_function_eV": {"clean": 5.01, "with_it": 4.83}, "d_band_centre_of_the_bonded_atoms_when_clean_eV": -1.77, "largest_move_of_a_slab_atom_Å": 0.35, "wavenumbers_cm-1": "56 65 86 108 124 177 224 239 283 363 427 430 468 473 513 645 661 717 757 833 887 896 906 1205 1335 1425 1460 2056 2102 2121 2128 2142 2148", "poses_and_their_eV_above_it_on_the_structures_mesh": [["Si to 2 Ni (×2); H to 1 Ni (×2)", 0.0], ["Si to 2 Ni and 1 Si; H to 1 Ni (×3); Si to 1 Ni; H to 1 Si", 0.39], ["H to 1 Ni (×3); Si to 2 Ni", 0.46]], "structure_Å": "Si1 0.00 0.00 2.06; H2 0.12 -1.60 1.70; H3 1.39 0.26 2.57; H4 -0.91 -0.16 3.24; Si5 -0.78 2.68 2.08; H6 -0.03 4.12 1.74; H7 0.20 2.36 3.17; Si8 -2.76 3.16 3.29; H9 -3.54 1.90 3.46; H10 -2.36 3.68 4.63; H11 -3.62 4.18 2.62; Ni(s) -0.72 1.22 0.25; Ni(s) -0.17 -1.34 0.12; Ni(s) -0.17 3.81 0.12"}, "doubts": ["Some of these results are doubtful; see the notes after them."], "notes_on_the_results": {"doubts": ["In DFT 1 of its 5 starts didn't stay whole, and the lowest of those became SiH3SiH2SiH2* + H*, so this minimum may be a high and short-lived one, whose energy is no guide to how strongly the face binds it."]}, "run_times": ["a search for a fragment's poses with the learned potential PET-MAD (91 atoms): 934 s on 16 vCPUs (Intel Xeon).", "relaxations with a learned potential, and not DFT (91 atoms): 24 s on one shared H100.", "rev-vdW-DF2 relaxation of a slab, 6 runs (80 to 91 atoms): 40 to 712 s each on 16 vCPUs (AMD EPYC, Intel Xeon).", "rev-vdW-DF2 single point on a slab, with a search for lower electronic states, 3 runs (80 to 91 atoms): 38 to 555 s each on 16 vCPUs (Intel Xeon).", "r²SCAN+rVV10 single point on a slab, with a search for lower electronic states, 2 runs (80 to 91 atoms): 249 to 477 s each on 16 vCPUs (Intel Xeon).", "optB88-vdW single point on a slab, with a search for lower electronic states, 2 runs (80 to 91 atoms): 35 to 100 s each on 16 vCPUs (AMD EPYC, Intel Xeon).", "RPBE single point on a slab, with a search for lower electronic states, 2 runs (80 to 91 atoms): 28 to 42 s each on 16 vCPUs (AMD EPYC).", "rev-vdW-DF2 force constants of an adsorbate by finite differences in the DFT code, 2 runs (91 atoms): 353 to 757 s each on 16 vCPUs (AMD EPYC)."]}